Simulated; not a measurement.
{"formula": "LiAuI3", "space_group": "P-1", "property": "orbital make-up of the electronic states", "method": {"name": "r²SCAN+rVV10, with Löwdin's projections of the states", "program": "our DFT code", "known_error": "In our tests on 61 crystals, our DFT code and VASP agreed within 0.05 eV on a centre and 1 point on a share nine times in ten, but another choice of orbitals often changes a share by 10 to 60% of itself, and typically moves a centre by 0.1 eV, or by 0.3 for an early metal's d and 0.7 for a metal's p."}, "notes": ["Our DFT code projects the states on free atoms' orbitals, made orthogonal by Löwdin's method, and our own script averages over energy, so counts and shares are approximate.", "A shell's centre is the mean energy of the middle 80% of its filled states, over all its element's atoms, and its marks are the means around their 10% and 90% points. Its count includes its share of the bonds, so a formally empty shell has one too.", "Energies are from the valence-band top, and states are counted down to −12 eV, or −17 for I 5p. A shell may have gaps between its marks, so its centre is a mean and needn't be a level. Weight in a distant band can pull a mark far out, and the centre too.", "The shares of the highest filled and the lowest empty state are means over any states that are degenerate with them. Those within 0.3 eV can differ, since a flatter band nearby can outweigh that state.", "The rest of the states lies in shells that aren't named, such as most elements' outer s, or in no orbital, as between the atoms. Most metals' empty p shells aren't projected on, so their neighbours' counts and shares take in part of that weight.", "These states are calculated without spin–orbit coupling, which would split Au 5d and I 5p."], "caution": "The crystal's structure or ground state is in some doubt; see the notes after the results.", "structure": {"cell": {"a": 7.129, "b": 7.131, "c": 7.683, "alpha": 82.28, "beta": 71.56, "gamma": 64.32}, "sites": [["Li", "2i", 0.2336, 0.3159, 0.0582], ["Au", "2i", 0.2953, 0.8246, 0.0611], ["I", "2i", 0.1027, 0.6054, 0.3501], ["I", "2i", 0.1865, 0.6919, 0.824], ["I", "2i", 0.4535, 0.9426, 0.2698]], "relaxed_in": "r²SCAN+rVV10", "starting_structure": "a calculated one from the Alexandria database"}, "values": {"filled_shells": {"Au 5d": {"electrons_per_atom": 9.6, "centre_eV": -3.35, "lower_mark_eV": -4.7, "upper_mark_eV": -1.6}, "I 5p": {"electrons_per_atom": 5.3, "centre_eV": -2.05, "lower_mark_eV": -4.5, "upper_mark_eV": -0.6}}, "shares_within_0.3_eV_of_the_valence_band_top_percent": {"I 5p": 69, "Au 5d": 21, "the rest": 9}, "shares_within_0.3_eV_of_the_conduction_band_bottom_percent": {"I 5p": 78, "Au 5d": 15, "the rest": 7}, "shares_of_the_highest_filled_state_percent": {"I 5p": 67, "Au 5d": 22, "the rest": 11}, "shares_of_the_lowest_empty_state_percent": {"I 5p": 77, "Au 5d": 15, "the rest": 8}}, "ground_state": {"method": "r²SCAN+rVV10", "program": "our DFT code", "energy_above_hull_meV_per_atom": 63, "magnetic_order": "none"}, "notes_on_the_results": {"notes": ["The remaining notes are on the crystal's structure and ground state.", "Another structure of this formula, one built by analogy with a form of KAuI₃, in space group P2_1/c, lies 10 meV per atom below the crystal.", "In our tests on compounds of Rh, Ir, Pd, Pt or Au with oxygen or a halogen, so narrow a gap in r²SCAN+rVV10 was typically 45 to 65% narrower than HSE06's, which may itself be too wide."]}, "run_times": {"this_property": ["Our DFT code, r²SCAN+rVV10 single point with density of states (10 atoms, 100 k-points, 648-point k-mesh for the density of states): 62 s on 16 vCPUs (Intel Xeon)."]}}